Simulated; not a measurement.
{"series": "Fluorite oxides with 4 Ti on cation sites, in a cell of 32 formula units, as a (001) film at -2% strain", "what_changes": "the host", "about": "These values are gathered from the members' own records, and the series may have further members that aren't given here. A pair of members is compared in the methods that have both. The methods disagree on it if two put it in opposite orders, each by more than any stated margin, and it's otherwise too close to tell if one is within that margin. Signs are counted likewise. A percentage is null where the mean size is within the margin. Agreement between methods doesn't show that they're right.", "quantities": [{"quantity": "the monoclinic (P2₁/c) phase's energy over that of the polar phase in the film's named orientation, in meV per formula unit", "methods_and_checks": ["DFT, from structures that the learned potential PET-MAD proposed. Each semilocal functional has its own relaxations, and any other method is a single point on those of r²SCAN+rVV10. A film is a bulk cell, strained from its own composition's stress-free polar phase. This phase takes its lowest orientation on that plane in r²SCAN+rVV10, while the polar one that it's set against isn't turned. The other methods mostly keep that orientation, which needn't be their lowest. The nearest checks against measurements follow, for r²SCAN+rVV10. The tetragonal phase's energy over the monoclinic's at 0 K, against the heats of that change in hot HfO2 and ZrO2: 28% too high on 2 values (mark 30%); the change is 98% off. This missed our marks. Whether the dopants with which one lab found a high remanent polarisation (Y, La, Sr, Ba, Nd, Sm and Er) favour polar over monoclinic HfO2, at 6.25%, more than those with a low one (Al, Ga, In, Mg, Co and Ni): 42 of 42 pairs go the right way. This met our marks. The order within either group wasn't tested. Which way HfO2's phases move with more Y, Sr, Ba, Mg or Ce, against experiment: 5 of 6 go the right way. This met our marks. The wrong one is Mg's."], "members": [{"member": "Hf0.5Zr0.5O2", "r²SCAN+rVV10": -38.6, "r²SCAN": -52.2, "PBEsol": -54.3, "LDA": -42.7, "HSE06": -60.6}, {"member": "HfO2", "r²SCAN+rVV10": -45.0, "r²SCAN": -59.6, "PBEsol": -59.9, "LDA": -49.5, "HSE06": -65.7}, {"member": "ZrO2", "r²SCAN+rVV10": -33.9, "r²SCAN": -46.4, "PBEsol": -50.0, "LDA": -37.4, "HSE06": -56.4}], "agreement": {"margin": 2.0, "all methods": {"on_each_member's_sign": {"agree": 3, "disagree": 0}, "on_each_pair's_order": {"agree": 3, "disagree": 0}}, "r²SCAN against r²SCAN+rVV10": {"on_each_member's_sign": {"agree": 3, "disagree": 0}, "on_each_pair's_order": {"agree": 3, "disagree": 0}, "mean_difference": -13.6, "mean_absolute_difference_as_percent_of_the_mean_size": 34.6, "mean_absolute_difference_in_changes_between_members_as_percent_of_their_mean_size": 18.9}, "PBEsol against r²SCAN+rVV10": {"on_each_member's_sign": {"agree": 3, "disagree": 0}, "on_each_pair's_order": {"agree": 3, "disagree": 0}, "mean_difference": -15.6, "mean_absolute_difference_as_percent_of_the_mean_size": 39.7, "mean_absolute_difference_in_changes_between_members_as_percent_of_their_mean_size": 10.8}, "LDA against r²SCAN+rVV10": {"on_each_member's_sign": {"agree": 3, "disagree": 0}, "on_each_pair's_order": {"agree": 3, "disagree": 0}, "mean_difference": -4.03, "mean_absolute_difference_as_percent_of_the_mean_size": 10.3, "mean_absolute_difference_in_changes_between_members_as_percent_of_their_mean_size": 9.0}, "HSE06 against r²SCAN+rVV10": {"on_each_member's_sign": {"agree": 3, "disagree": 0}, "on_each_pair's_order": {"agree": 3, "disagree": 0}, "mean_difference": -21.7, "mean_absolute_difference_as_percent_of_the_mean_size": 55.5, "mean_absolute_difference_in_changes_between_members_as_percent_of_their_mean_size": 16.2}}}, {"quantity": "the tetragonal (P4₂/nmc) phase's energy over that of the polar phase in the film's named orientation, in meV per formula unit", "methods_and_checks": ["DFT, from structures that the learned potential PET-MAD proposed. Each semilocal functional has its own relaxations, and any other method is a single point on those of r²SCAN+rVV10. A film is a bulk cell, strained from its own composition's stress-free polar phase. This phase takes its lowest orientation on that plane in r²SCAN+rVV10, while the polar one that it's set against isn't turned. The other methods mostly keep that orientation, which needn't be their lowest. The nearest checks against measurements follow, for r²SCAN+rVV10. The tetragonal phase's energy over the monoclinic's at 0 K, against the heats of that change in hot HfO2 and ZrO2: 28% too high on 2 values (mark 30%); the change is 98% off. This missed our marks. Whether the dopants with which one lab found a high remanent polarisation (Y, La, Sr, Ba, Nd, Sm and Er) favour polar over monoclinic HfO2, at 6.25%, more than those with a low one (Al, Ga, In, Mg, Co and Ni): 42 of 42 pairs go the right way. This met our marks. The order within either group wasn't tested. Which way HfO2's phases move with more Y, Sr, Ba, Mg or Ce, against experiment: 5 of 6 go the right way. This met our marks. The wrong one is Mg's."], "members": [{"member": "Hf0.5Zr0.5O2", "note": "Its own record lists a doubt. The cell that is listed as tetragonal is so only on average. It has distorted with the cell's own period, and only 32% of the Hf and Zr that could have eight bonds keep them. An undistorted tetragonal phase would lie higher.", "r²SCAN+rVV10": 11.2, "r²SCAN": 7.9, "PBEsol": 8.9, "LDA": 11.6, "HSE06": -8.2}, {"member": "HfO2", "note": "Its own record lists a doubt. The cell that is listed as tetragonal is so only on average. It has distorted with the cell's own period, and only 32% of the Hf and Zr that could have eight bonds keep them. An undistorted tetragonal phase would lie higher. In r²SCAN, the tetragonal phase relaxed to a structure nearer to the Pbcn phase.", "r²SCAN+rVV10": 24.6, "PBEsol": 19.7, "LDA": 27.0, "HSE06": -2.7}, {"member": "ZrO2", "r²SCAN+rVV10": 14.0, "r²SCAN": 12.5, "PBEsol": 14.6, "LDA": 3.9, "HSE06": 6.9}], "agreement": {"margin": 2.0, "all methods": {"on_each_member's_sign": {"agree": 1, "disagree": 2}, "on_each_pair's_order": {"agree": 1, "disagree": 2}}, "PBEsol against r²SCAN+rVV10": {"on_each_member's_sign": {"agree": 3, "disagree": 0}, "on_each_pair's_order": {"agree": 3, "disagree": 0}, "mean_difference": -2.2, "mean_absolute_difference_as_percent_of_the_mean_size": 15.7, "mean_absolute_difference_in_changes_between_members_as_percent_of_their_mean_size": 41.0}, "LDA against r²SCAN+rVV10": {"on_each_member's_sign": {"agree": 3, "disagree": 0}, "on_each_pair's_order": {"agree": 2, "disagree": 1}, "mean_difference": -2.43, "mean_absolute_difference_as_percent_of_the_mean_size": 25.9, "mean_absolute_difference_in_changes_between_members_as_percent_of_their_mean_size": 93.3}, "HSE06 against r²SCAN+rVV10": {"on_each_member's_sign": {"agree": 1, "disagree": 2}, "on_each_pair's_order": {"agree": 2, "disagree": 1}, "mean_difference": -17.9, "mean_absolute_difference_as_percent_of_the_mean_size": 108.0, "mean_absolute_difference_in_changes_between_members_as_percent_of_their_mean_size": 150.7}, "r²SCAN against r²SCAN+rVV10": {"on_each_member's_sign": {"agree": 2, "disagree": 0}, "on_each_pair's_order": {"agree": 1, "disagree": 0}, "mean_difference": -2.4, "mean_absolute_difference_as_percent_of_the_mean_size": 19.0, "mean_absolute_difference_in_changes_between_members_as_percent_of_their_mean_size": 64.3}}}, {"quantity": "the best-oriented polar phase's energy over that of the polar phase in the film's named orientation, in meV per formula unit", "methods_and_checks": ["DFT, from structures that the learned potential PET-MAD proposed. Each semilocal functional has its own relaxations, and any other method is a single point on those of r²SCAN+rVV10. A film is a bulk cell, strained from its own composition's stress-free polar phase. This phase takes its lowest orientation on that plane in r²SCAN+rVV10, while the polar one that it's set against isn't turned. The other methods mostly keep that orientation, which needn't be their lowest. The nearest checks against measurements follow, for r²SCAN+rVV10. The tetragonal phase's energy over the monoclinic's at 0 K, against the heats of that change in hot HfO2 and ZrO2: 28% too high on 2 values (mark 30%); the change is 98% off. This missed our marks. Whether the dopants with which one lab found a high remanent polarisation (Y, La, Sr, Ba, Nd, Sm and Er) favour polar over monoclinic HfO2, at 6.25%, more than those with a low one (Al, Ga, In, Mg, Co and Ni): 42 of 42 pairs go the right way. This met our marks. The order within either group wasn't tested. Which way HfO2's phases move with more Y, Sr, Ba, Mg or Ce, against experiment: 5 of 6 go the right way. This met our marks. The wrong one is Mg's."], "members": [{"member": "Hf0.5Zr0.5O2", "r²SCAN+rVV10": -17.1, "r²SCAN": -10.8, "PBEsol": -17.0, "LDA": -21.7, "HSE06": -23.8}, {"member": "HfO2", "r²SCAN+rVV10": -19.3, "r²SCAN": -14.3, "PBEsol": -18.8, "LDA": -21.8, "HSE06": -31.2}, {"member": "ZrO2", "r²SCAN+rVV10": -14.1, "r²SCAN": -6.4, "PBEsol": -15.8, "LDA": -21.2, "HSE06": -16.7}], "agreement": {"margin": 2.0, "all methods": {"on_each_member's_sign": {"agree": 3, "disagree": 0}, "on_each_pair's_order": {"agree": 0, "disagree": 0, "too_close_to_tell": 3}}, "r²SCAN against r²SCAN+rVV10": {"on_each_member's_sign": {"agree": 3, "disagree": 0}, "on_each_pair's_order": {"agree": 3, "disagree": 0}, "mean_difference": 6.33, "mean_absolute_difference_as_percent_of_the_mean_size": 37.6, "mean_absolute_difference_in_changes_between_members_as_percent_of_their_mean_size": 51.9}, "PBEsol against r²SCAN+rVV10": {"on_each_member's_sign": {"agree": 3, "disagree": 0}, "on_each_pair's_order": {"agree": 1, "disagree": 0, "too_close_to_tell": 2}, "mean_difference": -0.367, "mean_absolute_difference_as_percent_of_the_mean_size": 4.6, "mean_absolute_difference_in_changes_between_members_as_percent_of_their_mean_size": 42.3}, "LDA against r²SCAN+rVV10": {"on_each_member's_sign": {"agree": 3, "disagree": 0}, "on_each_pair's_order": {"agree": 0, "disagree": 0, "too_close_to_tell": 3}, "mean_difference": -4.73, "mean_absolute_difference_as_percent_of_the_mean_size": 28.1, "mean_absolute_difference_in_changes_between_members_as_percent_of_their_mean_size": 88.5}, "HSE06 against r²SCAN+rVV10": {"on_each_member's_sign": {"agree": 3, "disagree": 0}, "on_each_pair's_order": {"agree": 3, "disagree": 0}, "mean_difference": -7.07, "mean_absolute_difference_as_percent_of_the_mean_size": 42.0, "mean_absolute_difference_in_changes_between_members_as_percent_of_their_mean_size": 178.8}}}, {"quantity": "the polar phase's gap, in eV", "methods_and_checks": ["DFT, from structures that the learned potential PET-MAD proposed. Each semilocal functional has its own relaxations, and any other method is a single point on those of r²SCAN+rVV10. A film is a bulk cell, strained from its own composition's stress-free polar phase. The gap counts a defect's level. The nearest checks against measurements follow. The HSE06 gap, against a film of Hf0.5Zr0.5O2: 6% too high on 1 value (mark 10%). This met our marks."], "members": [{"member": "Hf0.5Zr0.5O2", "r²SCAN+rVV10": 3.39, "r²SCAN": 3.36, "PBEsol": 2.99, "LDA": 3.0, "HSE06": 4.67}, {"member": "HfO2", "r²SCAN+rVV10": 3.34, "r²SCAN": 3.34, "PBEsol": 2.95, "LDA": 2.95, "HSE06": 4.62}, {"member": "ZrO2", "r²SCAN+rVV10": 3.37, "r²SCAN": 3.35, "PBEsol": 2.98, "LDA": 3.0, "HSE06": 4.63}], "agreement": {"margin": 0.03, "all methods": {"on_each_member's_sign": {"agree": 3, "disagree": 0}, "on_each_pair's_order": {"agree": 0, "disagree": 0, "too_close_to_tell": 3}}, "r²SCAN against r²SCAN+rVV10": {"on_each_member's_sign": {"agree": 3, "disagree": 0}, "on_each_pair's_order": {"agree": 0, "disagree": 0, "too_close_to_tell": 3}, "mean_difference": -0.0167, "mean_absolute_difference_as_percent_of_the_mean_size": 0.5, "mean_absolute_difference_in_changes_between_members_as_percent_of_their_mean_size": 60.0}, "PBEsol against r²SCAN+rVV10": {"on_each_member's_sign": {"agree": 3, "disagree": 0}, "on_each_pair's_order": {"agree": 1, "disagree": 0, "too_close_to_tell": 2}, "mean_difference": -0.393, "mean_absolute_difference_as_percent_of_the_mean_size": 11.7, "mean_absolute_difference_in_changes_between_members_as_percent_of_their_mean_size": 20.0}, "LDA against r²SCAN+rVV10": {"on_each_member's_sign": {"agree": 3, "disagree": 0}, "on_each_pair's_order": {"agree": 1, "disagree": 0, "too_close_to_tell": 2}, "mean_difference": -0.383, "mean_absolute_difference_as_percent_of_the_mean_size": 11.4, "mean_absolute_difference_in_changes_between_members_as_percent_of_their_mean_size": 40.0}, "HSE06 against r²SCAN+rVV10": {"on_each_member's_sign": {"agree": 3, "disagree": 0}, "on_each_pair's_order": {"agree": 1, "disagree": 0, "too_close_to_tell": 2}, "mean_difference": 1.27, "mean_absolute_difference_as_percent_of_the_mean_size": 37.8, "mean_absolute_difference_in_changes_between_members_as_percent_of_their_mean_size": 40.0}}}, {"quantity": "the barrier to uniform reversal by the tetragonal structure, in meV per formula unit", "methods_and_checks": ["DFT, from structures that the learned potential PET-MAD proposed. Each semilocal functional has its own relaxations, and any other method is a single point on those of r²SCAN+rVV10. A film is a bulk cell, strained from its own composition's stress-free polar phase. A barrier is its top over the starting state, so it leaves out the larger climb from any lower structure on the way. Barriers have no measured values. The nearest checks against measurements follow, for r²SCAN+rVV10. The steepest slope of a uniform reversal's energy against its polarisation, on the route where it's least, against the coercive fields along c of (111) HfO2 films with Ce, Y or Zr: 7.7 times as large on 5 values (mark 50%). This missed our marks. Films switch by nuclei and moving walls."], "members": [{"member": "Hf0.5Zr0.5O2", "r²SCAN+rVV10": 74.6, "r²SCAN": 72.0, "PBEsol": 69.3, "LDA": 66.5, "HSE06": 67.8}, {"member": "HfO2", "r²SCAN+rVV10": 97.2, "r²SCAN": 91.2, "PBEsol": 90.5, "LDA": 98.3, "HSE06": 85.8}, {"member": "ZrO2", "r²SCAN+rVV10": 53.8, "r²SCAN": 51.3, "PBEsol": 51.5, "LDA": 44.8, "HSE06": 46.9}], "agreement": {"margin": 2.0, "all methods": {"on_each_member's_sign": {"agree": 3, "disagree": 0}, "on_each_pair's_order": {"agree": 3, "disagree": 0}}, "r²SCAN against r²SCAN+rVV10": {"on_each_member's_sign": {"agree": 3, "disagree": 0}, "on_each_pair's_order": {"agree": 3, "disagree": 0}, "mean_difference": -3.7, "mean_absolute_difference_as_percent_of_the_mean_size": 4.9, "mean_absolute_difference_in_changes_between_members_as_percent_of_their_mean_size": 8.1}, "PBEsol against r²SCAN+rVV10": {"on_each_member's_sign": {"agree": 3, "disagree": 0}, "on_each_pair's_order": {"agree": 3, "disagree": 0}, "mean_difference": -4.77, "mean_absolute_difference_as_percent_of_the_mean_size": 6.3, "mean_absolute_difference_in_changes_between_members_as_percent_of_their_mean_size": 10.1}, "LDA against r²SCAN+rVV10": {"on_each_member's_sign": {"agree": 3, "disagree": 0}, "on_each_pair's_order": {"agree": 3, "disagree": 0}, "mean_difference": -5.33, "mean_absolute_difference_as_percent_of_the_mean_size": 8.1, "mean_absolute_difference_in_changes_between_members_as_percent_of_their_mean_size": 23.3}, "HSE06 against r²SCAN+rVV10": {"on_each_member's_sign": {"agree": 3, "disagree": 0}, "on_each_pair's_order": {"agree": 3, "disagree": 0}, "mean_difference": -8.37, "mean_absolute_difference_as_percent_of_the_mean_size": 11.1, "mean_absolute_difference_in_changes_between_members_as_percent_of_their_mean_size": 10.6}}}, {"quantity": "the barrier to uniform reversal across the cation planes, in meV per formula unit", "methods_and_checks": ["DFT, from structures that the learned potential PET-MAD proposed. Each semilocal functional has its own relaxations, and any other method is a single point on those of r²SCAN+rVV10. A film is a bulk cell, strained from its own composition's stress-free polar phase. A barrier is its top over the starting state, so it leaves out the larger climb from any lower structure on the way. Barriers have no measured values. The nearest checks against measurements follow, for r²SCAN+rVV10. The steepest slope of a uniform reversal's energy against its polarisation, on the route where it's least, against the coercive fields along c of (111) HfO2 films with Ce, Y or Zr: 7.7 times as large on 5 values (mark 50%). This missed our marks. Films switch by nuclei and moving walls."], "members": [{"member": "Hf0.5Zr0.5O2", "r²SCAN+rVV10": 102.8, "r²SCAN": 112.1, "PBEsol": 103.5, "LDA": 103.5, "HSE06": 122.2}, {"member": "HfO2", "r²SCAN+rVV10": 120.1, "r²SCAN": 129.3, "PBEsol": 119.3, "LDA": 119.4, "HSE06": 135.8}, {"member": "ZrO2", "r²SCAN+rVV10": 85.2, "r²SCAN": 95.2, "PBEsol": 87.8, "LDA": 87.4, "HSE06": 109.4}], "agreement": {"margin": 2.0, "all methods": {"on_each_member's_sign": {"agree": 3, "disagree": 0}, "on_each_pair's_order": {"agree": 3, "disagree": 0}}, "r²SCAN against r²SCAN+rVV10": {"on_each_member's_sign": {"agree": 3, "disagree": 0}, "on_each_pair's_order": {"agree": 3, "disagree": 0}, "mean_difference": 9.5, "mean_absolute_difference_as_percent_of_the_mean_size": 9.3, "mean_absolute_difference_in_changes_between_members_as_percent_of_their_mean_size": 2.3}, "PBEsol against r²SCAN+rVV10": {"on_each_member's_sign": {"agree": 3, "disagree": 0}, "on_each_pair's_order": {"agree": 3, "disagree": 0}, "mean_difference": 0.833, "mean_absolute_difference_as_percent_of_the_mean_size": 1.3, "mean_absolute_difference_in_changes_between_members_as_percent_of_their_mean_size": 9.7}, "LDA against r²SCAN+rVV10": {"on_each_member's_sign": {"agree": 3, "disagree": 0}, "on_each_pair's_order": {"agree": 3, "disagree": 0}, "mean_difference": 0.733, "mean_absolute_difference_as_percent_of_the_mean_size": 1.2, "mean_absolute_difference_in_changes_between_members_as_percent_of_their_mean_size": 8.3}, "HSE06 against r²SCAN+rVV10": {"on_each_member's_sign": {"agree": 3, "disagree": 0}, "on_each_pair's_order": {"agree": 3, "disagree": 0}, "mean_difference": 19.8, "mean_absolute_difference_as_percent_of_the_mean_size": 19.2, "mean_absolute_difference_in_changes_between_members_as_percent_of_their_mean_size": 24.4}}}, {"quantity": "the barrier on the lowest free path found, in meV per formula unit", "methods_and_checks": ["DFT, from structures that the learned potential PET-MAD proposed. Each semilocal functional has its own relaxations, and any other method is a single point on those of r²SCAN+rVV10. A film is a bulk cell, strained from its own composition's stress-free polar phase. A barrier is its top over the starting state, so it leaves out the larger climb from any lower structure on the way. On a free path the rows of atoms needn't reverse in step, so its barrier depends on the cell's size. The main method is r²SCAN+rVV10. The other methods have only the saddle that is highest in the main one. Barriers have no measured values. The nearest checks against measurements follow, for r²SCAN+rVV10. The steepest slope of a uniform reversal's energy against its polarisation, on the route where it's least, against the coercive fields along c of (111) HfO2 films with Ce, Y or Zr: 7.7 times as large on 5 values (mark 50%). This missed our marks. Films switch by nuclei and moving walls."], "members": [{"member": "Hf0.5Zr0.5O2", "note": "Its own record lists a doubt. In PET-MAD the free path passes through a structure 56 meV per formula unit below both polar states. The barrier that is given counts from the start, and the climb out of that structure is larger.", "r²SCAN+rVV10": 22.7, "r²SCAN": 23.4, "PBEsol": 20.1, "LDA": 22.9, "HSE06": 25.0}, {"member": "HfO2", "note": "Its own record lists a doubt. In PET-MAD the free path passes through a structure 66 meV per formula unit below both polar states. The barrier that is given counts from the start, and the climb out of that structure is larger.", "r²SCAN+rVV10": 23.8, "r²SCAN": 23.6, "PBEsol": 21.0, "LDA": 24.0, "HSE06": 24.7}, {"member": "ZrO2", "note": "Its own record lists a doubt. In PET-MAD the free path passes through a structure 49 meV per formula unit below both polar states. The barrier that is given counts from the start, and the climb out of that structure is larger.", "r²SCAN+rVV10": 20.7, "r²SCAN": 22.2, "PBEsol": 18.6, "LDA": 21.6, "HSE06": 24.7}], "agreement": {"margin": 2.0, "all methods": {"on_each_member's_sign": {"agree": 3, "disagree": 0}, "on_each_pair's_order": {"agree": 0, "disagree": 0, "too_close_to_tell": 3}}, "r²SCAN against r²SCAN+rVV10": {"on_each_member's_sign": {"agree": 3, "disagree": 0}, "on_each_pair's_order": {"agree": 0, "disagree": 0, "too_close_to_tell": 3}, "mean_difference": 0.667, "mean_absolute_difference_as_percent_of_the_mean_size": 3.6, "mean_absolute_difference_in_changes_between_members_as_percent_of_their_mean_size": 54.8}, "PBEsol against r²SCAN+rVV10": {"on_each_member's_sign": {"agree": 3, "disagree": 0}, "on_each_pair's_order": {"agree": 1, "disagree": 0, "too_close_to_tell": 2}, "mean_difference": -2.5, "mean_absolute_difference_as_percent_of_the_mean_size": 11.2, "mean_absolute_difference_in_changes_between_members_as_percent_of_their_mean_size": 22.6}, "LDA against r²SCAN+rVV10": {"on_each_member's_sign": {"agree": 3, "disagree": 0}, "on_each_pair's_order": {"agree": 1, "disagree": 0, "too_close_to_tell": 2}, "mean_difference": 0.433, "mean_absolute_difference_as_percent_of_the_mean_size": 1.9, "mean_absolute_difference_in_changes_between_members_as_percent_of_their_mean_size": 22.6}, "HSE06 against r²SCAN+rVV10": {"on_each_member's_sign": {"agree": 3, "disagree": 0}, "on_each_pair's_order": {"agree": 0, "disagree": 0, "too_close_to_tell": 3}, "mean_difference": 2.4, "mean_absolute_difference_as_percent_of_the_mean_size": 10.7, "mean_absolute_difference_in_changes_between_members_as_percent_of_their_mean_size": 100.0}}}, {"quantity": "the polarisation that reverses by the tetragonal structure, in μC/cm²", "methods_and_checks": ["DFT, from structures that the learned potential PET-MAD proposed. Each semilocal functional has its own relaxations, and any other method is a single point on those of r²SCAN+rVV10. A film is a bulk cell, strained from its own composition's stress-free polar phase. The nearest checks against measurements follow, for r²SCAN+rVV10. The polarisation by the tetragonal route, against spontaneous ones inferred from Y-doped HfO2 films: 12% off on 3 values (mark 20%). This met our marks. That polarisation, against √3 times the remanent one of (111) HfO2 films with Ce, Y or Zr: 2.1 times as large on 5 values (mark 20%); the changes are 46% off; 2 of 2 go the right way. This missed our marks. A remanent value counts only the part of a film that is polar and switches."], "members": [{"member": "Hf0.5Zr0.5O2", "r²SCAN+rVV10": 62.7, "r²SCAN": 60.1, "PBEsol": 63.2, "LDA": 65.0}, {"member": "HfO2", "r²SCAN+rVV10": 62.9, "r²SCAN": 60.5, "PBEsol": 63.1, "LDA": 65.1}, {"member": "ZrO2", "r²SCAN+rVV10": 62.3, "r²SCAN": 59.2, "PBEsol": 63.1, "LDA": 64.7}], "agreement": {"margin": 0.3, "all methods": {"on_each_member's_sign": {"agree": 3, "disagree": 0}, "on_each_pair's_order": {"agree": 0, "disagree": 0, "too_close_to_tell": 3}}, "r²SCAN against r²SCAN+rVV10": {"on_each_member's_sign": {"agree": 3, "disagree": 0}, "on_each_pair's_order": {"agree": 2, "disagree": 0, "too_close_to_tell": 1}, "mean_difference": -2.7, "mean_absolute_difference_as_percent_of_the_mean_size": 4.3, "mean_absolute_difference_in_changes_between_members_as_percent_of_their_mean_size": 116.7}, "PBEsol against r²SCAN+rVV10": {"on_each_member's_sign": {"agree": 3, "disagree": 0}, "on_each_pair's_order": {"agree": 0, "disagree": 0, "too_close_to_tell": 3}, "mean_difference": 0.5, "mean_absolute_difference_as_percent_of_the_mean_size": 0.8, "mean_absolute_difference_in_changes_between_members_as_percent_of_their_mean_size": 100.0}, "LDA against r²SCAN+rVV10": {"on_each_member's_sign": {"agree": 3, "disagree": 0}, "on_each_pair's_order": {"agree": 1, "disagree": 0, "too_close_to_tell": 2}, "mean_difference": 2.3, "mean_absolute_difference_as_percent_of_the_mean_size": 3.7, "mean_absolute_difference_in_changes_between_members_as_percent_of_their_mean_size": 33.3}}}, {"quantity": "the polarisation that reverses across the cation planes, in μC/cm²", "methods_and_checks": ["DFT, from structures that the learned potential PET-MAD proposed. Each semilocal functional has its own relaxations, and any other method is a single point on those of r²SCAN+rVV10. A film is a bulk cell, strained from its own composition's stress-free polar phase. The nearest checks against measurements follow, for r²SCAN+rVV10. The polarisation by the tetragonal route, against spontaneous ones inferred from Y-doped HfO2 films: 12% off on 3 values (mark 20%). This met our marks. That polarisation, against √3 times the remanent one of (111) HfO2 films with Ce, Y or Zr: 2.1 times as large on 5 values (mark 20%); the changes are 46% off; 2 of 2 go the right way. This missed our marks. A remanent value counts only the part of a film that is polar and switches."], "members": [{"member": "Hf0.5Zr0.5O2", "r²SCAN+rVV10": 65.3, "r²SCAN": 67.0, "PBEsol": 65.1, "LDA": 65.6}, {"member": "HfO2", "r²SCAN+rVV10": 66.0, "r²SCAN": 67.6, "PBEsol": 66.0, "LDA": 66.2}, {"member": "ZrO2", "r²SCAN+rVV10": 64.7, "r²SCAN": 66.9, "PBEsol": 64.5, "LDA": 65.1}], "agreement": {"margin": 0.3, "all methods": {"on_each_member's_sign": {"agree": 3, "disagree": 0}, "on_each_pair's_order": {"agree": 2, "disagree": 0, "too_close_to_tell": 1}}, "r²SCAN against r²SCAN+rVV10": {"on_each_member's_sign": {"agree": 3, "disagree": 0}, "on_each_pair's_order": {"agree": 2, "disagree": 0, "too_close_to_tell": 1}, "mean_difference": 1.83, "mean_absolute_difference_as_percent_of_the_mean_size": 2.8, "mean_absolute_difference_in_changes_between_members_as_percent_of_their_mean_size": 46.2}, "PBEsol against r²SCAN+rVV10": {"on_each_member's_sign": {"agree": 3, "disagree": 0}, "on_each_pair's_order": {"agree": 3, "disagree": 0}, "mean_difference": -0.133, "mean_absolute_difference_as_percent_of_the_mean_size": 0.2, "mean_absolute_difference_in_changes_between_members_as_percent_of_their_mean_size": 15.4}, "LDA against r²SCAN+rVV10": {"on_each_member's_sign": {"agree": 3, "disagree": 0}, "on_each_pair's_order": {"agree": 3, "disagree": 0}, "mean_difference": 0.3, "mean_absolute_difference_as_percent_of_the_mean_size": 0.5, "mean_absolute_difference_in_changes_between_members_as_percent_of_their_mean_size": 15.4}}}]}